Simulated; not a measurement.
{"series": "The ions of MoOₙCl(NH2), in the gas", "what_changes": "the number of O ligands, n", "about": "These values are gathered from the members' own records, and the series may have further members that aren't given here. A pair of members is compared in the methods that have both. The methods disagree on it if two put it in opposite orders, each by more than any stated margin, and it's otherwise too close to tell if one is within that margin. Signs are counted likewise. A percentage is null where the mean size is within the margin. Agreement between methods doesn't show that they're right.", "quantities": [{"quantity": "the vertical ionisation energy, in eV", "methods_and_checks": ["Single points in PySCF, in a triple-zeta basis with diffuse functions (quadruple zeta for CCSD(T)), on ωB97X-D3(BJ) structures, with a shared spin–orbit shift and, unless the value is vertical, zero-point energy. A member may never have been made. The check that follows covers only the members that are marked as within it. On 24 measured vertical ionisation energies of transition metals' compounds (d⁰ and d¹⁰ halides and oxides, metallocenes and two carbonyls), ωB97M-V is off by a mean of 0.22 eV (2.3%), which passes the limit of 5% that was set beforehand, as do its trends."], "members": [{"member": "MoCl(NH2)", "ωB97M-V": 8.02, "PBE0-D3(BJ)": 8.07, "r²SCAN-D4": 8.12, "B2GP-PLYP-D3(BJ)": 8.08, "CCSD(T)": 8.13}, {"member": "MoOCl(NH2)", "note": "In the reference determinant of B2GP-PLYP-D3(BJ), MoOCl(NH2)⁺ at the neutral's structure is a mixture of spins (⟨S²⟩ is 1.21, against 0.75 for a pure doublet), which makes B2GP-PLYP-D3(BJ) less sure. The singlet of MoOCl(NH2) lies too close to its triplet to be sure of its spin.", "ωB97M-V": 8.56, "PBE0-D3(BJ)": 8.45, "r²SCAN-D4": 8.19, "B2GP-PLYP-D3(BJ)": 8.52, "CCSD(T)": 8.31}, {"member": "MoO2Cl(NH2)", "ωB97M-V": 10.95, "PBE0-D3(BJ)": 10.73, "r²SCAN-D4": 10.56, "B2GP-PLYP-D3(BJ)": 10.81, "CCSD(T)": 10.85}], "agreement": {"margin": 0.05, "all methods": {"on_each_member's_sign": {"agree": 3, "disagree": 0}, "on_each_pair's_order": {"agree": 3, "disagree": 0}}, "PBE0-D3(BJ) against ωB97M-V": {"on_each_member's_sign": {"agree": 3, "disagree": 0}, "on_each_pair's_order": {"agree": 3, "disagree": 0}, "mean_difference": -0.0933, "mean_absolute_difference_as_percent_of_the_mean_size": 1.4, "mean_absolute_difference_in_changes_between_members_as_percent_of_their_mean_size": 9.2}, "r²SCAN-D4 against ωB97M-V": {"on_each_member's_sign": {"agree": 3, "disagree": 0}, "on_each_pair's_order": {"agree": 3, "disagree": 0}, "mean_difference": -0.22, "mean_absolute_difference_as_percent_of_the_mean_size": 3.1, "mean_absolute_difference_in_changes_between_members_as_percent_of_their_mean_size": 16.7}, "B2GP-PLYP-D3(BJ) against ωB97M-V": {"on_each_member's_sign": {"agree": 3, "disagree": 0}, "on_each_pair's_order": {"agree": 3, "disagree": 0}, "mean_difference": -0.04, "mean_absolute_difference_as_percent_of_the_mean_size": 0.9, "mean_absolute_difference_in_changes_between_members_as_percent_of_their_mean_size": 6.8}, "CCSD(T) against ωB97M-V": {"on_each_member's_sign": {"agree": 3, "disagree": 0}, "on_each_pair's_order": {"agree": 3, "disagree": 0}, "mean_difference": -0.08, "mean_absolute_difference_as_percent_of_the_mean_size": 1.7, "mean_absolute_difference_in_changes_between_members_as_percent_of_their_mean_size": 12.3}}}, {"quantity": "the adiabatic ionisation energy, in eV", "methods_and_checks": ["Single points in PySCF, in a triple-zeta basis with diffuse functions (quadruple zeta for CCSD(T)), on ωB97X-D3(BJ) structures, with a shared spin–orbit shift and, unless the value is vertical, zero-point energy. A member may never have been made. Each ion has the lowest form that any start reached. Other isomers weren't searched for, and may lie lower. The check that follows covers only the members that are marked as within it. On 23 measured adiabatic ionisation energies of transition metals' compounds (small oxides, carbonyls, Cp compounds and three monofluorides), ωB97M-V is off by a mean of 0.22 eV (2.9%), which passes the limit of 5% that was set beforehand, as do its trends."], "members": [{"member": "MoCl(NH2)", "ωB97M-V": 7.67, "PBE0-D3(BJ)": 7.66, "r²SCAN-D4": 7.59, "B2GP-PLYP-D3(BJ)": 7.64, "CCSD(T)": 7.7}, {"member": "MoOCl(NH2)", "note": "The singlet of MoOCl(NH2) lies too close to its triplet to be sure of its spin.", "ωB97M-V": 8.16, "PBE0-D3(BJ)": 8.06, "r²SCAN-D4": 7.86, "B2GP-PLYP-D3(BJ)": 7.9, "CCSD(T)": 7.98}, {"member": "MoO2Cl(NH2)", "ωB97M-V": 10.36, "PBE0-D3(BJ)": 10.27, "r²SCAN-D4": 10.18, "B2GP-PLYP-D3(BJ)": 10.22, "CCSD(T)": 10.31}], "agreement": {"margin": 0.05, "all methods": {"on_each_member's_sign": {"agree": 3, "disagree": 0}, "on_each_pair's_order": {"agree": 3, "disagree": 0}}, "PBE0-D3(BJ) against ωB97M-V": {"on_each_member's_sign": {"agree": 3, "disagree": 0}, "on_each_pair's_order": {"agree": 3, "disagree": 0}, "mean_difference": -0.0667, "mean_absolute_difference_as_percent_of_the_mean_size": 0.8, "mean_absolute_difference_in_changes_between_members_as_percent_of_their_mean_size": 3.3}, "r²SCAN-D4 against ωB97M-V": {"on_each_member's_sign": {"agree": 3, "disagree": 0}, "on_each_pair's_order": {"agree": 3, "disagree": 0}, "mean_difference": -0.187, "mean_absolute_difference_as_percent_of_the_mean_size": 2.1, "mean_absolute_difference_in_changes_between_members_as_percent_of_their_mean_size": 8.2}, "B2GP-PLYP-D3(BJ) against ωB97M-V": {"on_each_member's_sign": {"agree": 3, "disagree": 0}, "on_each_pair's_order": {"agree": 3, "disagree": 0}, "mean_difference": -0.143, "mean_absolute_difference_as_percent_of_the_mean_size": 1.6, "mean_absolute_difference_in_changes_between_members_as_percent_of_their_mean_size": 8.6}, "CCSD(T) against ωB97M-V": {"on_each_member's_sign": {"agree": 3, "disagree": 0}, "on_each_pair's_order": {"agree": 3, "disagree": 0}, "mean_difference": -0.0667, "mean_absolute_difference_as_percent_of_the_mean_size": 1.0, "mean_absolute_difference_in_changes_between_members_as_percent_of_their_mean_size": 7.8}}}, {"quantity": "the adiabatic electron affinity, in eV", "methods_and_checks": ["Single points in PySCF, in a triple-zeta basis with diffuse functions (quadruple zeta for CCSD(T)), on ωB97X-D3(BJ) structures, with a shared spin–orbit shift and, unless the value is vertical, zero-point energy. A member may never have been made. Each ion has the lowest form that any start reached. Other isomers weren't searched for, and may lie lower. The check that follows covers only the members that are marked as within it. On 36 measured adiabatic electron affinities of transition metals' compounds (mostly oxides and carbonyls, with only two halides), ωB97M-V is off by a mean of 0.20 eV (9.8%), which passes the limit of 12% that was set beforehand, as do its trends."], "members": [{"member": "MoCl(NH2)", "note": "The quartet of MoCl(NH2)⁻ lies too close to its sextet to be sure of its spin.", "ωB97M-V": 1.13, "PBE0-D3(BJ)": 1.14, "r²SCAN-D4": 1.1, "B2GP-PLYP-D3(BJ)": 1.12, "CCSD(T)": 1.2}, {"member": "MoOCl(NH2)", "note": "The singlet of MoOCl(NH2) lies too close to its triplet to be sure of its spin.", "ωB97M-V": 1.57, "PBE0-D3(BJ)": 1.37, "r²SCAN-D4": 1.35, "B2GP-PLYP-D3(BJ)": 1.51, "CCSD(T)": 1.61}, {"member": "MoO2Cl(NH2)", "note": "MoO2Cl(NH2)⁻ keeps 1 imaginary mode, of up to 94i cm⁻¹, which pushing the atoms that way didn't remove.", "ωB97M-V": 1.98, "PBE0-D3(BJ)": 1.81, "r²SCAN-D4": 1.65, "B2GP-PLYP-D3(BJ)": 1.61, "CCSD(T)": 1.81}], "agreement": {"margin": 0.05, "all methods": {"on_each_member's_sign": {"agree": 3, "disagree": 0}, "on_each_pair's_order": {"agree": 3, "disagree": 0}}, "PBE0-D3(BJ) against ωB97M-V": {"on_each_member's_sign": {"agree": 3, "disagree": 0}, "on_each_pair's_order": {"agree": 3, "disagree": 0}, "mean_difference": -0.12, "mean_absolute_difference_as_percent_of_the_mean_size": 8.1, "mean_absolute_difference_in_changes_between_members_as_percent_of_their_mean_size": 24.7}, "r²SCAN-D4 against ωB97M-V": {"on_each_member's_sign": {"agree": 3, "disagree": 0}, "on_each_pair's_order": {"agree": 3, "disagree": 0}, "mean_difference": -0.193, "mean_absolute_difference_as_percent_of_the_mean_size": 12.4, "mean_absolute_difference_in_changes_between_members_as_percent_of_their_mean_size": 35.3}, "B2GP-PLYP-D3(BJ) against ωB97M-V": {"on_each_member's_sign": {"agree": 3, "disagree": 0}, "on_each_pair's_order": {"agree": 3, "disagree": 0}, "mean_difference": -0.147, "mean_absolute_difference_as_percent_of_the_mean_size": 9.4, "mean_absolute_difference_in_changes_between_members_as_percent_of_their_mean_size": 42.4}, "CCSD(T) against ωB97M-V": {"on_each_member's_sign": {"agree": 3, "disagree": 0}, "on_each_pair's_order": {"agree": 3, "disagree": 0}, "mean_difference": -0.02, "mean_absolute_difference_as_percent_of_the_mean_size": 6.0, "mean_absolute_difference_in_changes_between_members_as_percent_of_their_mean_size": 28.2}}}, {"quantity": "the peak of the total cross section for ionisation by electrons, in Å²", "methods_and_checks": ["The binary-encounter-Bethe (BEB) model, on PySCF's Hartree–Fock orbitals with its threshold moved to DFT's ionisation energy, or on G₀W₀'s levels from ωB97X-D3(BJ). Both have core potentials beyond Ne. On 1 measured peak cross section of a transition metal's compound, BEB on Hartree–Fock's levels is off by 0.30 Å² (2.0%), but that is too few to judge."], "members": [{"member": "MoCl(NH2)", "BEB on Hartree–Fock's levels": 10.9, "BEB on G₀W₀'s levels": 12.7}, {"member": "MoOCl(NH2)", "note": "The singlet of MoOCl(NH2) lies too close to its triplet to be sure of its spin.", "BEB on Hartree–Fock's levels": 10.9, "BEB on G₀W₀'s levels": 12.9}, {"member": "MoO2Cl(NH2)", "BEB on Hartree–Fock's levels": 11.2, "BEB on G₀W₀'s levels": 13.3}], "agreement": {"BEB on G₀W₀'s levels against BEB on Hartree–Fock's levels": {"on_each_member's_sign": {"agree": 3, "disagree": 0}, "on_each_pair's_order": {"agree": 2, "disagree": 0, "too_close_to_tell": 1}, "mean_difference": 1.97, "mean_absolute_difference_as_percent_of_the_mean_size": 17.9, "mean_absolute_difference_in_changes_between_members_as_percent_of_their_mean_size": 100.0}}}, {"quantity": "the mean static electronic polarisability, in Å³", "methods_and_checks": ["ωB97M-V without its VV10 term, in PySCF, with all electrons in x2c-TZVPPall and diffuse functions. The polarisability is the electronic part alone, from the dipole in small static fields. The check that follows covers only the members that are marked as within it. On 16 measured polarisabilities (of hydrides, halides, three metallocenes and OsO4), ωB97M-V is off by a mean of 0.31 Å³ (3.6%), which passes the limit of 6% that was set beforehand, as do its trends."], "members": [{"member": "MoCl(NH2)", "ωB97M-V": 10.7}, {"member": "MoOCl(NH2)", "note": "The singlet of MoOCl(NH2) lies too close to its triplet to be sure of its spin.", "ωB97M-V": 9.97}, {"member": "MoO2Cl(NH2)", "ωB97M-V": 10.1}]}]}